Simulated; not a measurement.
{"formula": "Rb2BaCr2O8", "space_group": "R-3m", "property": "relaxed structure and formation energy", "method": {"name": "r²SCAN", "program": "dft", "known_error": "On oxides and halides in our tests, it missed measured formation enthalpies by 0.07 eV per atom and volumes by 1% on average. Its competing phases and elements may have used one too. Put on one zero, their energies agreed within 0.13 meV per atom in nine of ten, but about one magnetic run in fifty ended in another state."}, "notes": ["The hull is built from a list of measured and predicted phases of these elements, in the same method. Most of those were relaxed by a learned potential and then loosely by DFT, which in a few left the potential's cell as it was.", "In our tests the cohesive energies of 22 transition metals missed by 0.4 eV per atom on average, and a compound carries its elements' errors in proportion.", "A label such as O1 counts that element's sites, in the structure's order.", "The formation energy is relative to bcc Rb, bcc Ba, antiferromagnetic bcc Cr and O₂ molecules.", "Our list of phases has no other structure of this formula, so none was compared.", "In a chromate or an alkali metal's vanadate, the gap in r²SCAN can be too wide, as four were by 15 to 23% in our tests."], "caution": "Some of these results are doubtful; see the notes after them.", "structure": {"cell": {"a": 5.788, "c": 22.318}, "sites": [["Rb", "6c", 0, 0, 0.2007], ["Ba", "3a", 0, 0, 0], ["Cr", "6c", 0, 0, 0.4027], ["O", "6c", 0, 0, 0.3295], ["O", "18h", 0.1548, 0.8452, 0.5731]], "relaxed_in": "r²SCAN", "before_relaxation": {"source": "a calculated one from the Materials Cloud three-dimensional crystals database, as copied in the data set Massive Atomic Diversity", "space_group": "R-3m", "cell": {"a": 5.755, "c": 22.204}, "sites": [["Rb", "6c", 0, 0, 0.2011], ["Ba", "3a", 0, 0, 0], ["Cr", "6c", 0, 0, 0.4025], ["O", "6c", 0, 0, 0.3288], ["O", "18h", 0.156, 0.844, 0.5731]]}}, "values": {"formation_energy_eV_per_atom": -2.363, "energy_above_hull_meV_per_atom": 0, "cohesive_energy_eV_per_atom": 4.92, "band_gap_eV": 3.31, "gap_is_direct": false, "least_direct_gap_eV": 3.48, "density_g_per_cm3": 4.16, "volume_Å3_per_atom": 16.6, "magnetic_order": "none", "dimensions_of_bonding": 3, "is_polar": false, "nearest_neighbours_Å": {"Cr–O": 1.63, "Ba–O": 2.75, "Rb–O": 2.87}, "neighbours": {"Rb": "10 O (1 at 2.87, 3 at 2.99 and 6 at 3.02 Å)", "Ba": "12 O (6 at 2.75 and 6 at 3.34 Å)", "Cr": "4 O (1 at 1.63 and 3 at 1.64 Å) [CrO₄ tetrahedron]", "O1": "1 Cr at 1.63 Å, 1 Rb at 2.87 Å and 3 Ba at 3.34 Å", "O2": "1 Cr at 1.64 Å, 1 Ba at 2.75 Å and 3 Rb (1 at 2.99 and 2 at 3.02 Å)"}, "shortest_distances_of_other_pairs_Å": {"Rb–Cr": 3.63, "Rb–Rb": 3.67, "Ba–Cr": 3.68}, "lowest_mixture_of_other_formulas": [{"formula": "Rb2CrO4", "space_group": "Pnma", "share_of_atoms": 0.538, "formation_energy_eV_per_atom": -2.148, "structure_is_from": "the Materials Project"}, {"formula": "BaCrO4", "space_group": "Pnma", "share_of_atoms": 0.462, "formation_energy_eV_per_atom": -2.583, "structure_is_from": "the Materials Project"}], "energy_above_that_mixture_meV_per_atom": -14}, "notes_on_the_results": {"notes": ["A learned potential took the relaxation's first steps, and DFT finished it. Its relaxation looked for no distortion of lower symmetry, except any that an order of spins or orbitals brings. A separate calculation of its harmonic phonons, in the same method, gave an imaginary mode. That may mean that the crystal would distort at 0 K. These values are for the structure as given.", "Through its 12 O, Ba shares edges with 6 Ba and 6 Cr. Through its 4 O, Cr shares edges with 3 Ba. That count leaves out Rb.", "The relaxed crystal is itself among the listed phases, one from our own calculations.", "No moments survive from a start with parallel spins.", "The band gap is indirect, from Γ to the zone-boundary point k = (0.5, 0, 0.5). The least direct gap lies at the zone-boundary point k = (0, 0, 1.5). Here k is in the reciprocal axes of the conventional cell."]}, "run_times": {"relaxation_and_ground_state": ["r²SCAN single point, 2 runs (13 atoms): 10 s (49 k-points, spin-polarised) and 10 s (196 k-points) on 4 vCPUs (AMD EPYC).", "r²SCAN relaxation (13 atoms, 49 k-points, 7 steps): 15 s on 4 vCPUs (AMD EPYC).", "r²SCAN single point with band energies, 2 runs (13 atoms, 49 k-points): 9 s (bands at 31 k-points) and 12 s (bands at 49 k-points) on 4 vCPUs (AMD EPYC).", "Together these used 3.7 vCPU-minutes."]}}